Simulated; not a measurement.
{"formula": "CaCrO4", "space_group": "Cmcm", "property": "refractive index and optical absorption", "method": {"name": "r²SCAN by independent particles, moved to HSE06's gap, without excitons, local fields, phonons or spin–orbit coupling", "program": "dft", "known_error": "In our tests on 54 crystals with direct gaps over 1.2 eV, it missed the refractive index measured below the gap by 3% on average, while Abbe numbers were about a quarter too high, and absorption near the edge was often only half the measured."}, "notes": ["The chromate ion also absorbs light below this gap, by an excitation within the ion, so the gap is no edge of absorption. The onsets and the Abbe number are then too high, and the index too low.", "The onsets share the error of HSE06's gap. We have no test on chromates, and in our tests on 35 oxides of other early transition metals with wide gaps, HSE06 lay 1.0 eV above the measured edge of absorption on average.", "Coordinates of k are in the reciprocal axes of the conventional cell.", "The remaining notes are on the crystal's structure and ground state.", "In a chromate or an alkali metal's vanadate, the gap in r²SCAN can be too wide, as four were by 15 to 23% in our tests."], "structure": {"cell": {"a": 7.213, "b": 6.289, "c": 7.215}, "sites": [["Ca", "4c", 0, 0.128, 0.25], ["Cr", "4c", 0, 0.6358, 0.25], ["O", "8f", 0, 0.2074, 0.5682], ["O", "8g", 0.1821, 0.4807, 0.25]], "relaxed_in": "r²SCAN", "starting_structure": "a calculated one from the Open Quantum Materials Database"}, "values": {"refractive_index_at_long_wavelengths": 2.05, "electronic_permittivity": 4.2, "refractive_index_at_589_nm": 2.13, "refractive_index_at_589_nm_by_polarisation": {"along a": 2.1, "along b": 2.2, "along c": 2.09}, "birefringence_at_long_wavelengths": 0.093, "birefringence_at_589_nm": 0.105, "abbe_number": 17, "onset_of_direct_absorption_at_1_per_μm_eV": 3.93, "onset_above_band_gap_eV": 0.25, "onset_of_direct_absorption_at_10_per_μm_eV": 4.13, "direct_absorption_at_589_nm_per_μm": 0, "efficiency_of_an_ideal_solar_cell_0.5_μm_thick_by_direct_absorption_percent": 0.2}, "ground_state": {"method": "r²SCAN", "program": "dft", "energy_above_hull_meV_per_atom": 22, "magnetic_order": "none"}, "notes_on_the_results": {"notes": ["Every transition is moved up by 1.10 eV, which makes the least direct gap 3.68 eV, as in HSE06. That is also its band gap.", "The transition across r²SCAN's least direct gap, at the zone-boundary point k = (1, 0, 0), is forbidden or nearly so: its Kane energy 2|p|²/m is under 0.01 eV. The first transition at that point whose mean Kane energy is 1 eV or more lies 2.94 eV higher.", "Some polarisation reaches 1 per μm at 3.85 eV, and at 4.09 eV all of them do, a spread of 0.23 eV. By axis, it is first reached at 4.01 eV along a, 3.85 eV along b and 4.09 eV along c.", "Up to 11 eV, the mean ε₂, smoothed by 0.1 eV, has peaks of 5.1 at 4.8 eV, 5.1 at 7.0 eV, 6.0 at 7.9 eV and 3.0 at 10.1 eV.", "The remaining notes are on the crystal's structure and ground state.", "The crystal lies 22 meV per atom above another structure of this formula, a measured one (COD 1010939) in space group I4_1/amd."]}, "run_times": {"this_property": ["HSE06 single point (12 atoms, 64 k-points): 18 s on 16 vCPUs (AMD EPYC).", "r²SCAN single point with independent-particle optics (12 atoms, 108 k-points, 104 bands, k·p interpolation between the k-points): 36 s on 4 vCPUs (AMD EPYC).", "r²SCAN single point with independent-particle optics (12 atoms, 108 k-points, 1 k-point for the optics, 40 empty bands): 11 s on 4 vCPUs (AMD EPYC).", "Together these used 7.9 vCPU-minutes."]}}